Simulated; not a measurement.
{"formula": "FeSnSbO6", "space_group": "P4_2nm", "property": "shifts of the vibrations at Γ with pressure", "method": {"name": "harmonic modes at Γ, from force constants by displacements in r²SCAN+U, in cells with 2% less and more volume, with the shape and atoms relaxed, in the same magnetic order", "program": "The DFT code, with our own scripts for the modes and their slopes", "known_error": "We haven't tested a magnet's slopes against measurement, but in 14 insulators without moments, half of 62 measured slopes, all under 10 cm⁻¹ per GPa, were met within 0.4."}, "notes": ["A Grüneisen parameter is −d ln ν/d ln V, and a slope is that times the frequency over the bulk modulus, both at zero pressure and 0 K.", "In our tests, two codes' Grüneisen parameters differed by up to 0.15 for lines above 170 cm⁻¹, and mostly by up to 0.4 for those from 90 to 150, and none under 90 was compared. For a line near 90 cm⁻¹ that pressure softens fast, they were −5.9 and −4.4.", "Polar modes are taken at their transverse frequencies.", "The magnetic order lowers the symmetry, and so splits some lines. Their means are given.", "The values leave out spin–orbit coupling.", "The remaining notes are on the crystal's structure and ground state.", "In our tests on oxides, the gap in r²SCAN with a U missed measured ones by 0.5 eV on average, and was about as often too wide as too narrow.", "r²SCAN+U can choose the wrong magnetic order, or give one to a crystal that really has none."], "structure": {"cell": {"a": 4.686, "c": 9.366}, "sites": [["Fe", "2a", 0, 0, 0], ["Sn", "2a", 0, 0, 0.3321], ["Sb", "2a", 0, 0, 0.666], ["O", "4c", 0.19, 0.19, 0.8298], ["O", "4c", 0.1994, 0.1994, 0.1641], ["O", "4c", 0.195, 0.195, 0.5045]], "relaxed_in": "r²SCAN+U (U = 2.5 eV on Fe)", "starting_structure": "a guess, made by putting other elements into another crystal's structure, and relaxing or resizing it with learned potentials"}, "values": {"highest_mode_slope_cm-1_per_GPa": 5.9, "highest_mode_gruneisen_parameter": 1.56, "least_gruneisen_parameter_of_modes_from_50_cm-1": -5.4, "modes": [{"frequency_cm-1": 112, "symmetry": "E", "allowed_in": "Raman and infrared", "gruneisen_parameter": 0.2, "slope_cm-1_per_GPa": 0.1, "kinetic_energy_and_motion": "Sn 55%, Sb 36%"}, {"frequency_cm-1": 127, "symmetry": "B1", "allowed_in": "Raman", "gruneisen_parameter": -5.4, "slope_cm-1_per_GPa": -3.3, "kinetic_energy_and_motion": "O 100%"}, {"frequency_cm-1": 134, "symmetry": "E", "allowed_in": "Raman and infrared", "gruneisen_parameter": 0.6, "slope_cm-1_per_GPa": 0.4, "kinetic_energy_and_motion": "Fe 53%, Sb 25%, Sn 15%"}, {"frequency_cm-1": 160, "symmetry": "B2", "allowed_in": "Raman", "gruneisen_parameter": 0.5, "slope_cm-1_per_GPa": 0.4, "kinetic_energy_and_motion": "Sn 43%, Sb 32%, Fe 18%"}, {"frequency_cm-1": 203, "symmetry": "A2", "allowed_in": "neither Raman nor infrared", "gruneisen_parameter": -1.09, "slope_cm-1_per_GPa": -1.1, "kinetic_energy_and_motion": "O 100%"}, {"frequency_cm-1": 215, "symmetry": "E", "allowed_in": "Raman and infrared", "gruneisen_parameter": 0.65, "slope_cm-1_per_GPa": 0.7, "kinetic_energy_and_motion": "Sn 53%, O 25%, Sb 17%"}, {"frequency_cm-1": 237, "symmetry": "E", "allowed_in": "Raman and infrared", "gruneisen_parameter": 1.58, "slope_cm-1_per_GPa": 1.8, "kinetic_energy_and_motion": "Fe 71%, O 19%"}, {"frequency_cm-1": 243, "symmetry": "A2", "allowed_in": "neither Raman nor infrared", "gruneisen_parameter": -0.46, "slope_cm-1_per_GPa": -0.6, "kinetic_energy_and_motion": "O 100%"}, {"frequency_cm-1": 247, "symmetry": "B2", "allowed_in": "Raman", "gruneisen_parameter": 1.06, "slope_cm-1_per_GPa": 1.3, "kinetic_energy_and_motion": "Sb 46%, Sn 37%, O 17%"}, {"frequency_cm-1": 265, "symmetry": "E", "allowed_in": "Raman and infrared", "gruneisen_parameter": -0.12, "slope_cm-1_per_GPa": -0.2, "kinetic_energy_and_motion": "O 87%"}, {"frequency_cm-1": 274, "symmetry": "E", "allowed_in": "Raman and infrared", "gruneisen_parameter": 1.28, "slope_cm-1_per_GPa": 1.7, "kinetic_energy_and_motion": "O 45%, Sb 25%, Fe 17%"}, {"frequency_cm-1": 280, "symmetry": "E", "allowed_in": "Raman and infrared", "gruneisen_parameter": 0.46, "slope_cm-1_per_GPa": 0.6, "kinetic_energy_and_motion": "O 85%"}, {"frequency_cm-1": 290, "symmetry": "A1", "allowed_in": "Raman and infrared", "gruneisen_parameter": 0.83, "slope_cm-1_per_GPa": 1.2, "kinetic_energy_and_motion": "Sn 62%, Sb 23%"}, {"frequency_cm-1": 290, "symmetry": "B2", "allowed_in": "Raman", "gruneisen_parameter": 1.08, "slope_cm-1_per_GPa": 1.5, "kinetic_energy_and_motion": "Fe 68%, O 16%"}, {"frequency_cm-1": 311, "symmetry": "A1", "allowed_in": "Raman and infrared", "gruneisen_parameter": 1.32, "slope_cm-1_per_GPa": 2.0, "kinetic_energy_and_motion": "Fe 72%, Sb 26%"}, {"frequency_cm-1": 314, "symmetry": "E", "allowed_in": "Raman and infrared", "gruneisen_parameter": 1.46, "slope_cm-1_per_GPa": 2.2, "kinetic_energy_and_motion": "Sb 34%, Fe 25%, O 25%"}, {"frequency_cm-1": 329, "symmetry": "B1", "allowed_in": "Raman", "gruneisen_parameter": 0.41, "slope_cm-1_per_GPa": 0.7, "kinetic_energy_and_motion": "O 100%"}, {"frequency_cm-1": 364, "symmetry": "B1", "allowed_in": "Raman", "gruneisen_parameter": 0.46, "slope_cm-1_per_GPa": 0.8, "kinetic_energy_and_motion": "O 100%"}, {"frequency_cm-1": 392, "symmetry": "A2", "allowed_in": "neither Raman nor infrared", "gruneisen_parameter": 0.59, "slope_cm-1_per_GPa": 1.1, "kinetic_energy_and_motion": "O 100%"}, {"frequency_cm-1": 441, "symmetry": "A1", "allowed_in": "Raman and infrared", "gruneisen_parameter": 1.43, "slope_cm-1_per_GPa": 3.1, "kinetic_energy_and_motion": "O 75%, Sb 17%; stretches Fe–O and Sb–O"}, {"frequency_cm-1": 449, "symmetry": "E", "allowed_in": "Raman and infrared", "gruneisen_parameter": 1.7, "slope_cm-1_per_GPa": 3.7, "kinetic_energy_and_motion": "O 98%; stretches Fe–O"}, {"frequency_cm-1": 481, "symmetry": "E", "allowed_in": "Raman and infrared", "gruneisen_parameter": 1.7, "slope_cm-1_per_GPa": 4.0, "kinetic_energy_and_motion": "O 96%; stretches Fe–O"}, {"frequency_cm-1": 520, "symmetry": "E", "allowed_in": "Raman and infrared", "gruneisen_parameter": 1.68, "slope_cm-1_per_GPa": 4.3, "kinetic_energy_and_motion": "O 96%; stretches Fe–O"}, {"frequency_cm-1": 537, "symmetry": "B2", "allowed_in": "Raman", "gruneisen_parameter": 1.6, "slope_cm-1_per_GPa": 4.2, "kinetic_energy_and_motion": "O 93%; stretches Fe–O"}, {"frequency_cm-1": 558, "symmetry": "A1", "allowed_in": "Raman and infrared", "gruneisen_parameter": 1.3, "slope_cm-1_per_GPa": 3.5, "kinetic_energy_and_motion": "O 99%; stretches Fe–O"}, {"frequency_cm-1": 560, "symmetry": "E", "allowed_in": "Raman and infrared", "gruneisen_parameter": 1.53, "slope_cm-1_per_GPa": 4.2, "kinetic_energy_and_motion": "O 97%; stretches Sb–O"}, {"frequency_cm-1": 586, "symmetry": "A1", "allowed_in": "Raman and infrared", "gruneisen_parameter": 1.16, "slope_cm-1_per_GPa": 3.3, "kinetic_energy_and_motion": "O 99%"}, {"frequency_cm-1": 603, "symmetry": "B2", "allowed_in": "Raman", "gruneisen_parameter": 1.22, "slope_cm-1_per_GPa": 3.6, "kinetic_energy_and_motion": "O 94%; stretches Fe–O"}, {"frequency_cm-1": 609, "symmetry": "E", "allowed_in": "Raman and infrared", "gruneisen_parameter": 2.21, "slope_cm-1_per_GPa": 6.6, "kinetic_energy_and_motion": "O 94%; stretches Sb–O"}, {"frequency_cm-1": 620, "symmetry": "E", "allowed_in": "Raman and infrared", "gruneisen_parameter": 1.89, "slope_cm-1_per_GPa": 5.7, "kinetic_energy_and_motion": "O 94%; stretches Sb–O"}, {"frequency_cm-1": 629, "symmetry": "A1", "allowed_in": "Raman and infrared", "gruneisen_parameter": 1.67, "slope_cm-1_per_GPa": 5.1, "kinetic_energy_and_motion": "O 100%; stretches Sb–O"}, {"frequency_cm-1": 637, "symmetry": "B2", "allowed_in": "Raman", "gruneisen_parameter": 1.38, "slope_cm-1_per_GPa": 4.3, "kinetic_energy_and_motion": "O 94%; stretches Sb–O"}, {"frequency_cm-1": 657, "symmetry": "B2", "allowed_in": "Raman", "gruneisen_parameter": 1.41, "slope_cm-1_per_GPa": 4.5, "kinetic_energy_and_motion": "O 89%"}, {"frequency_cm-1": 705, "symmetry": "B2", "allowed_in": "Raman", "gruneisen_parameter": 1.39, "slope_cm-1_per_GPa": 4.8, "kinetic_energy_and_motion": "O 90%; stretches Sb–O"}, {"frequency_cm-1": 720, "symmetry": "A1", "allowed_in": "Raman and infrared", "gruneisen_parameter": 1.58, "slope_cm-1_per_GPa": 5.6, "kinetic_energy_and_motion": "O 99%; stretches Sb–O and Fe–O"}, {"frequency_cm-1": 749, "symmetry": "A1", "allowed_in": "Raman and infrared", "gruneisen_parameter": 1.62, "slope_cm-1_per_GPa": 5.9, "kinetic_energy_and_motion": "O 99%; stretches Sb–O"}, {"frequency_cm-1": 774, "symmetry": "B2", "allowed_in": "Raman", "gruneisen_parameter": 1.56, "slope_cm-1_per_GPa": 5.9, "kinetic_energy_and_motion": "O 99%; stretches Sb–O"}], "bulk_modulus_GPa": 205, "percent_change_of_axes_for_1_percent_of_volume": {"a": 0.4, "c": 0.19}}, "ground_state": {"method": "r²SCAN+U", "program": "dft", "energy_above_hull_meV_per_atom": 0, "magnetic_order": "antiferromagnetic"}, "notes_on_the_results": {"notes": ["A separate calculation of its harmonic spectrum, by frozen waves, found no imaginary mode at its own wavevectors."]}, "run_times": {"this_property": ["r²SCAN+U relaxation in a fixed cell, 7 runs (36 atoms, 90 k-points, spin-polarised): from 68 s (2 steps) to 3.7 min (4 steps) on 16 vCPUs (AMD EPYC), summing to 14 min.", "r²SCAN+U finite-difference Γ-point phonons with their ground state, 3 runs (36 atoms, 32 k-points, spin-polarised): 27 to 34 min each on 16 vCPUs (Intel Xeon), summing to 93 min.", "Together these used 29 vCPU-hours."]}}